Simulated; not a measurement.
{"formula": "MgTa2Ir3Sb3", "space_group": "Cc", "property": "point defect", "of": {"defect": "As on Sb's site", "site": ["Sb", "4a", 0.2662, 0.4198, 0.7488]}, "method": {"name": "HSE06 supercell at one k-point, with the atoms held where r²SCAN left them after a search in PBEsol, and corrected for its size", "program": "VASP 6.6.1, with our DFT code for the band gap and the permittivities, and pydefect 0.10.1 for the correction"}, "notes": ["An electron that might trap itself beside it wasn't sought. Only the nearest neighbours are listed, so longer bonds may be left out."], "caution": "The crystal's structure or ground state is in some doubt; see the notes after the results.", "values": {"host_band_gap_eV": 1.52, "stable_charges": [0], "transition_levels": []}, "structure": {"cell": {"a": 7.608, "b": 13.17, "c": 7.614, "beta": 109.51}, "sites": [["Mg", "4a", 0, 0.0856, 0], ["Ta", "4a", 0.0027, 0.2517, 0.5052], ["Ta", "4a", 0.0048, 0.4168, 0.0051], ["Ir", "4a", 0.3644, 0.4065, 0.1145], ["Ir", "4a", 0.3721, 0.2402, 0.6373], ["Ir", "4a", 0.3969, 0.0833, 0.1368], ["Sb", "4a", 0.2417, 0.0774, 0.7565], ["Sb", "4a", 0.2508, 0.2468, 0.2578], ["Sb", "4a", 0.2662, 0.4198, 0.7488]], "relaxed_in": "r²SCAN", "starting_structure": "a calculated one from the Open Quantum Materials Database"}, "ground_state": {"method": "r²SCAN", "program": "our DFT code", "energy_above_hull_meV_per_atom": 0, "magnetic_order": "none"}, "notes_on_the_results": {"notes": ["Charges from +2 to −2 were calculated, in a supercell of 54 atoms whose images lie 9.8 Å apart. There, at one mean-value k-point, away from Γ, VASP relaxed 17 defect structures with PBEsol, and then, with r²SCAN, the best at each charge that the defect held. A relaxation stops, often at its first step in the second functional, once it is predicted to gain under 4 meV more in the first or 8 meV in the second, and that gain is counted. One that runs out of steps may have up to 50 meV left. The size correction (after Kumagai and Oba) uses a static permittivity of 22 to 23 by axis. Of three sites it is on the one that is lowest at a charge of 0, by 0.05 and 0.06 eV in PBEsol. Its other charges were started only there, and on another site its levels may differ.", "VASP then ran HSE06 on one of the defect's structures and on the perfect cell, with the atoms held. Those are the states that were stable in r²SCAN or might become so, and the hybrid hasn't tested any other charge. The valence-band top is the perfect cell's highest level, moved by r²SCAN's step from its k-point to the true top, and the gap of 1.5 eV is HSE06's by our DFT code. These values leave out spin–orbit coupling, which narrows the ground state's gap by 0.10 eV.", "The defect is neutral at every Fermi level, with no level found in the gap. No positive state was found to be stable in the gap. No negative state was found to be stable in the gap.", "Counting from the valence-band top, the study from r²SCAN's energies, in the same gap, has no level in the gap.", "At a charge of 0, it has 4 Ir at 2.57 to 2.69 Å, 2 Mg at 2.97 to 3.01 Å and 3 Ta at 3.06 to 3.12 Å, where Sb had 4 Ir at 2.64 to 2.72 Å, 2 Mg at 3.00 to 3.05 Å and 3 Ta at 3.09 to 3.14 Å.", "The remaining notes are on the crystal's structure and ground state.", "Without spin–orbit coupling, a narrow gap in r²SCAN of a compound of Sb, Te, Hg or Tl can be too wide as well as too narrow."], "on_the_method": {"known_error": "This sort of defect wasn't checked systematically, but donors' levels deeper than 0.1 eV were 0.3 eV from measured ones on average, and anion vacancies' 0.5 eV."}}, "run_times": {"this_property": ["Our DFT code, r²SCAN single point (18 atoms, 3×3×3 k-mesh): 22 s on 4 vCPUs (Intel Xeon).", "Our DFT code, HSE06 single point with band energies (18 atoms, 36 k-points, bands at 2 k-points): 4.2 min on 16 vCPUs (Intel Xeon).", "Our DFT code, r²SCAN single point with band energies (18 atoms, 63 k-points, bands at 4 k-points): 38 s on 4 vCPUs (Intel Xeon).", "Our DFT code, r²SCAN DFPT Γ-point phonons, permittivity and Born charges with their ground state (18 atoms, 4×4×4 k-mesh, further k-points of its own for the field's response): 5.5 min on 16 vCPUs (Intel Xeon).", "pydefect, finite-size charge corrections, 12 runs: 1 to 3 s each on 4 vCPUs, summing to 23 s.", "Its runs, timed or not, include those on the perfect crystal, and the semilocal search for the defect's structures."]}}